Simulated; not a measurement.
{"formula": "TlAgZrSeS2", "space_group": "P2_1/m", "property": "refractive index and optical absorption", "method": {"name": "r²SCAN by independent particles, moved to HSE06's gap, without excitons, local fields, phonons or spin–orbit coupling", "program": "dft", "known_error": "In our tests on 54 crystals with direct gaps over 1.2 eV, it missed the refractive index measured below the gap by 3% on average, while Abbe numbers were about a quarter too high, and absorption near the edge was often only half the measured."}, "notes": ["If p, d or f levels of Tl form a band edge, spin–orbit coupling mixes them, which can brighten a weak or forbidden transition, though not one that parity forbids, and can shrink the spread between polarisations.", "The onsets share the error of HSE06's gap. In our tests on nine compounds of Cu with an early transition metal, HSE06 was usually too wide, by 0.3 eV on average, and in two such oxides of Ag it was within 0.25.", "Coordinates of k are in the reciprocal axes of the conventional cell.", "The remaining notes are on the crystal's structure and ground state.", "r²SCAN puts Cu's and Ag's filled d levels too high, so such a compound's gap is typically 0.6 to 1.1 eV too narrow, and can close."], "caution": "Some of these results are doubtful; see the notes after them.", "values": {"refractive_index_at_long_wavelengths": 2.88, "electronic_permittivity": 8.32, "refractive_index_at_589_nm": 3.36, "refractive_index_at_589_nm_by_polarisation": {"at 4° from a": 3.07, "along b": 3.38, "nearly perpendicular to the ab plane": 3.6}, "birefringence_at_long_wavelengths": 0.308, "birefringence_at_589_nm": 0.536, "abbe_number": null, "onset_of_direct_absorption_at_1_per_μm_eV": 1.93, "onset_above_band_gap_eV": 0.64, "onset_of_direct_absorption_at_10_per_μm_eV": 2.53, "direct_absorption_at_589_nm_per_μm": 2.6, "efficiency_of_an_ideal_solar_cell_0.5_μm_thick_by_direct_absorption_percent": 19.3}, "structure": {"cell": {"a": 8.364, "b": 3.851, "c": 9.548, "beta": 108.28}, "sites": [["Tl", "2e", 0.268, 0.25, 0.2391], ["Ag", "2e", 0.4324, 0.25, 0.8905], ["Zr", "2e", 0.8178, 0.25, 0.3483], ["Se", "2e", 0.7699, 0.25, 0.0589], ["S", "2e", 0.3743, 0.25, 0.6179], ["S", "2e", 0.9614, 0.25, 0.6348]], "relaxed_in": "r²SCAN", "starting_structure": "a calculated one from the Open Quantum Materials Database"}, "ground_state": {"method": "r²SCAN", "program": "dft", "energy_above_hull_meV_per_atom": 0, "magnetic_order": "none"}, "notes_on_the_results": {"notes": ["Every transition is moved up by 0.47 eV, which makes the least direct gap 1.36 eV, as in HSE06. The band gap in HSE06 is 1.29 eV, and without phonons nothing is absorbed between the two.", "The transition across r²SCAN's least direct gap, at a point near k = (0.07, 0, −0.17), is forbidden or nearly so: its Kane energy 2|p|²/m is under 0.01 eV. The first transition at that point whose mean Kane energy is 1 eV or more lies 1.68 eV higher.", "Direct absorption that is under 1 per μm, but can still matter in a thick piece, begins at the least direct gap of 1.36 eV.", "Some polarisation reaches 1 per μm at 1.55 eV, but from 1.71 to 1.87 eV none does, and only at 2.10 eV do they all. The first polarisation lies along b and the last at 29° from a, 90° apart. In between, the strongest absorption falls back to 0.90 per μm, at 1.80 eV.", "Up to 8 eV, the mean ε₂, smoothed by 0.1 eV, has peaks of 11 at 3.2 eV and 9.6 at 5.5 eV.", "Light of 589 nm lies above the direct gap, so the index there is the real part of a complex one, which we haven't tested and which can change fast with the wavelength. The mean index rises by 0.4457 from 656 to 486 nm, for an Abbe number of 5.3, which doesn't count, since the crystal absorbs at or near those wavelengths.", "Sunlight (AM1.5G) offers 36.2 mA/cm² above the band gap of 1.29 eV, of which a film 500 nm thick on a mirror, with no reflection at its front, absorbs 21.5 by direct transitions. With only the radiative loss of a perfect absorber with that gap, a film's efficiency would be 19.3%.", "A weaker band lies below the main absorption, and the onset at 1 per μm may be either's."]}, "run_times": {"this_property": ["HSE06 single point with band energies (12 atoms, 48 k-points, bands at 5 k-points): 49 s on 16 vCPUs (Intel Xeon).", "HSE06 single point (12 atoms, 48 k-points): 22 s on 16 vCPUs (AMD EPYC).", "r²SCAN single point with independent-particle optics (12 atoms, 120 k-points, 60-point k-mesh for the optics, 136 bands, k·p interpolation between the k-points): 2.1 min on 4 vCPUs (Intel Xeon).", "r²SCAN single point with independent-particle optics (12 atoms, 120 k-points, 1 k-point for the optics, 29 empty bands): 59 s on 4 vCPUs (Intel Xeon).", "Together these used 31 vCPU-minutes."]}}